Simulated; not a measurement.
{"formula": "Na3NiSiO4(CO3)", "space_group": "P2_1/m", "property": "Bader charges", "method": {"name": "r²SCAN+U (U = 2.4 eV on Ni), with Bader's analysis of the density", "program": "our DFT code", "known_error": "In our tests on over 100 crystals, our DFT code's and VASP's mean charges of an element differed by 0.01 e in the median, and by about 0.3 e at most, in perchlorates, where our DFT code's match a calculation with all the electrons."}, "notes": ["Sites are numbered by element in the order of the structure's list, and are given only where an element's atoms differ by 0.05 e or more.", "A Bader charge is not an oxidation state: in a salt it's usually smaller, and in an alloy it also counts how the atoms share the space.", "Our own script averages the atoms' charges, and gives any maximum of the density on a bond between two like atoms of a non-metal or metalloid to those atoms.", "The remaining notes are on the crystal's structure and ground state.", "In our tests on oxides, the gap in r²SCAN with a U missed measured ones by 0.5 eV on average, and was about as often too wide as too narrow.", "r²SCAN+U can choose the wrong magnetic order, or give one to a crystal that really has none."], "caution": "The crystal's structure or ground state is in some doubt; see the notes after the results.", "structure": {"cell": {"a": 5.106, "b": 6.315, "c": 9.022, "beta": 90.93}, "sites": [["Na", "2e", 0.2252, 0.25, 0.0936], ["Na", "4f", 0.2511, 0.5078, 0.7331], ["Ni", "2e", 0.7799, 0.25, 0.6526], ["Si", "2e", 0.3052, 0.25, 0.4308], ["C", "2e", 0.7145, 0.25, 0.9409], ["O", "2e", 0.1472, 0.25, 0.5815], ["O", "2e", 0.4856, 0.25, 0.8839], ["O", "2e", 0.6243, 0.25, 0.4646], ["O", "2e", 0.7573, 0.25, 0.0809], ["O", "2e", 0.9173, 0.25, 0.8545], ["O", "4f", 0.2454, 0.0496, 0.3184]], "relaxed_in": "r²SCAN+U (U = 2.4 eV on Ni)", "starting_structure": "a calculated one from the Materials Project"}, "values": {"mean_charges_e": {"Na": 0.89, "Ni": 1.5, "Si": 3.3, "C": 2.35, "O": -1.4}, "charges_of_unlike_sites_e": {"O1": -1.56, "O2": -1.34, "O3": -1.43, "O4": -1.36, "O5": -1.21, "O6": -1.46}, "mean_basin_volumes_Å3": {"Na": 8.3, "Ni": 8.4, "Si": 2.8, "C": 3.4, "O": 15.2}}, "ground_state": {"method": "r²SCAN+U", "program": "our DFT code", "energy_above_hull_meV_per_atom": 40, "magnetic_order": "ferromagnetic", "kind_of_order_is_decided_in_this_method": false}, "notes_on_the_results": {"notes": ["The remaining notes are on the crystal's structure and ground state.", "The magnetic order is undecided, since the lowest states are too close to rank with confidence."]}, "run_times": {"this_property": ["Our DFT code, r²SCAN+U single point with Bader charges (26 atoms, 120 k-points, spin-polarised): 71 s on 16 vCPUs (Intel Xeon)."]}}